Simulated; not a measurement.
{"formula": "CuBe2GaTe4", "space_group": "I-42m", "property": "infrared spectrum", "method": {"name": "r²SCAN+rVV10, from the harmonic vibrations at Γ and the Born charges, with the response to a field in r²SCAN", "program": "dft", "known_error": "In our tests of r²SCAN on 200 measured infrared and Raman lines of 41 crystals, half of the frequencies were within 1.6% and nine in ten within 7%, soft ones worst, but no intensity was compared with a measurement."}, "notes": ["By symmetry, the optical modes are 2A1 + 2B1, seen in Raman spectra alone; 4B2 + 6E, seen in both Raman and infrared spectra; and A2, seen in neither.", "Only a few kinds of bond are examined in naming a mode's motion, so it may also stretch others.", "The lines are at their harmonic, transverse frequencies. Stability away from Γ wasn't calculated. Intensities are areas, averaged over directions and for a mole of the formula as it's written. A relative one has the largest as 100, and is null where symmetry forbids the line. Brackets give the direction of the field that is absorbed. Only the main shares of the kinetic energy are given.", "The values leave out spin–orbit coupling.", "The remaining notes are on the crystal's structure and ground state.", "r²SCAN+rVV10 puts Cu's and Ag's filled d levels too high, so such a compound's gap is typically 0.6 to 1.1 eV too narrow, and can close.", "With spin–orbit coupling a gap in r²SCAN+rVV10 is usually too narrow, so it needn't be nearer the real one than the gap without."], "values": {"infrared_active_lines": 10, "strongest_line_cm-1": 415, "its_intensity_km_per_mol": 1174, "total_intensity_km_per_mol": 2006, "highest_polar_longitudinal_frequency_cm-1": 482, "lines": [{"frequency_cm-1": 77, "symmetry": "E (⊥ c)", "relative_intensity": 0, "raman_active": true, "kinetic_energy": "Te 76%, Cu 16%"}, {"frequency_cm-1": 90, "symmetry": "B2 (∥ c)", "relative_intensity": 0, "raman_active": true, "kinetic_energy": "Te 51%, Cu 28%, Ga 22%"}, {"frequency_cm-1": 95, "symmetry": "E (⊥ c)", "relative_intensity": 0, "raman_active": true, "kinetic_energy": "Te 69%, Ga 17%"}, {"frequency_cm-1": 116, "symmetry": "B1", "relative_intensity": null, "raman_active": true, "kinetic_energy": "Te 95%"}, {"frequency_cm-1": 132, "symmetry": "A2", "relative_intensity": null, "raman_active": false, "kinetic_energy": "Te 100%"}, {"frequency_cm-1": 146, "symmetry": "A1", "relative_intensity": null, "raman_active": true, "kinetic_energy": "Te 100%"}, {"frequency_cm-1": 156, "symmetry": "A1", "relative_intensity": null, "raman_active": true, "kinetic_energy": "Te 100%"}, {"frequency_cm-1": 174, "symmetry": "E (⊥ c)", "relative_intensity": 0, "raman_active": true, "kinetic_energy": "Cu 61%, Te 37%", "motion": "stretches Cu–Te"}, {"frequency_cm-1": 185, "symmetry": "B2 (∥ c)", "relative_intensity": 5, "raman_active": true, "kinetic_energy": "Cu 62%, Te 31%", "motion": "stretches Cu–Te"}, {"frequency_cm-1": 212, "symmetry": "E (⊥ c)", "relative_intensity": 13, "raman_active": true, "kinetic_energy": "Ga 65%, Te 34%"}, {"frequency_cm-1": 223, "symmetry": "B2 (∥ c)", "relative_intensity": 9, "raman_active": true, "kinetic_energy": "Ga 60%, Te 39%"}, {"frequency_cm-1": 374, "symmetry": "B1", "relative_intensity": null, "raman_active": true, "kinetic_energy": "Be 95%", "motion": "stretches Be–Te"}, {"frequency_cm-1": 415, "symmetry": "E (⊥ c)", "relative_intensity": 100, "raman_active": true, "kinetic_energy": "Be 94%", "motion": "stretches Be–Te"}, {"frequency_cm-1": 436, "symmetry": "E (⊥ c)", "relative_intensity": 6, "raman_active": true, "kinetic_energy": "Be 99%", "motion": "stretches Be–Te"}, {"frequency_cm-1": 469, "symmetry": "B2 (∥ c)", "relative_intensity": 36, "raman_active": true, "kinetic_energy": "Be 97%", "motion": "stretches Be–Te"}]}, "structure": {"cell": {"a": 5.818, "c": 11.63}, "sites": [["Cu", "2a", 0, 0, 0], ["Be", "4d", 0, 0.5, 0.25], ["Ga", "2b", 0, 0, 0.5], ["Te", "8i", 0.2443, 0.2443, 0.1332]], "relaxed_in": "r²SCAN+rVV10", "starting_structure": "a calculated one, made by putting other elements into a structure from the Materials Project or the Crystallography Open Database and relaxing it with the learned potential PET-OMat"}, "ground_state": {"method": "r²SCAN+rVV10", "program": "dft", "energy_above_hull_meV_per_atom": 18, "magnetic_order": "none"}, "notes_on_the_results": {"notes": ["The Born charges, as means over directions and each element's atoms, are 0.57 for Cu, 1.52 for Be, 2.43 for Ga and −1.51 for Te. A line's dipole needn't follow from the mean Born charges, since their principal values run from −1.70 to −1.16 for Te."]}, "run_times": {"this_property": ["r²SCAN+rVV10 finite-difference Γ-point phonons with their ground state (8 atoms, 75 k-points): 27 s on 16 vCPUs (AMD EPYC).", "r²SCAN DFPT permittivity and Born charges with their ground state (8 atoms, 75 k-points, 7×7×7 k-mesh for the density and further k-points of its own for the field's response): 2.4 min on 4 vCPUs (AMD EPYC).", "Together these used 17 vCPU-minutes."]}}